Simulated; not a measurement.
{"formula": "CsNa2BSe3", "space_group": "Pmmn", "property": "relaxed structure and formation energy", "method": {"name": "r²SCAN+rVV10", "program": "dft"}, "notes": ["A learned potential took the relaxation's first steps, and DFT finished it. No distortion of lower symmetry was looked for, except any that an order of spins or orbitals brings, so the crystal may be unstable against one.", "The hull is built from a list of measured and predicted phases of these elements, in the same method. Most of those were relaxed by a learned potential and then loosely by DFT, which in a few left the potential's cell as it was.", "A label such as Se1 counts that element's sites, in the structure's order.", "Our list of phases has no other structure of this formula, so none was compared.", "The gap in r²SCAN+rVV10 is typically 20 to 30% too narrow, by our tests."], "values": {"formation_energy_eV_per_atom": -1.009, "energy_above_hull_meV_per_atom": 6, "cohesive_energy_eV_per_atom": 3.5, "band_gap_eV": 2.3, "gap_is_direct": false, "least_direct_gap_eV": 2.4, "density_g_per_cm3": 3.6, "volume_Å3_per_atom": 28.07, "magnetic_order": "none", "dimensions_of_bonding": 3, "is_polar": false, "nearest_neighbours_Å": {"B–Se": 1.94, "Na–Se": 2.85, "Cs–Se": 3.69}, "neighbours": {"Cs": "8 Se at 3.69 to 4.18 Å and 2 Na at 3.99 Å [4 more Se at 4.57 Å]", "Na": "5 Se (1 at 2.85, 2 at 2.90 and 2 at 2.97 Å) [NaSe₅ square pyramid]", "B": "3 Se (1 at 1.94 and 2 at 1.97 Å)", "Se1": "1 B at 1.94 Å, 2 Na at 2.85 Å and 4 Cs (2 at 3.69 and 2 at 3.95 Å)", "Se2": "1 B at 1.97 Å, 4 Na (2 at 2.90 and 2 at 2.97 Å) and 2 Cs at 3.90 and 4.18 Å"}, "shortest_distances_of_other_pairs_Å": {"Na–B": 3.27, "Na–Na": 3.36, "Cs–B": 3.9}, "lowest_mixture_of_other_formulas": [{"formula": "Na3BSe3", "space_group": "C2/c", "share_of_atoms": 0.667, "formation_energy_eV_per_atom": -0.954, "structure_is_by_analogy": true}, {"formula": "Cs3BSe3", "space_group": "P2_1/c", "share_of_atoms": 0.333, "formation_energy_eV_per_atom": -1.138, "structure_is_by_analogy": true}], "energy_above_that_mixture_meV_per_atom": 6}, "structure": {"origin_choice": 2, "cell": {"a": 7.325, "b": 7.61, "c": 7.05}, "sites": [["Cs", "2a", 0.25, 0.25, 0.1046], ["Na", "4e", 0.25, 0.5295, 0.6257], ["B", "2b", 0.25, 0.75, 0.2283], ["Se", "2b", 0.25, 0.75, 0.9529], ["Se", "4f", 0.52, 0.25, 0.6274]], "relaxed_in": "r²SCAN+rVV10", "before_relaxation": {"source": "a calculated one, made by putting other elements into a structure from the Materials Project or the Crystallography Open Database and relaxing it with the learned potential PET-OMat", "space_group": "Pmmn", "origin_choice": 2, "cell": {"a": 7.409, "b": 7.891, "c": 7.18}, "sites": [["Cs", "2a", 0.25, 0.25, 0.0874], ["Na", "4e", 0.25, 0.5312, 0.6228], ["B", "2b", 0.25, 0.75, 0.2279], ["Se", "2b", 0.25, 0.75, 0.9553], ["Se", "4f", 0.5211, 0.25, 0.6283]]}}, "notes_on_the_results": {"notes": ["Through its 5 Se, Na shares a face with 1 Na, edges with 3 Na and 1 B, and corners with 4 Na (Na–Se–Na 143°) and 3 B. Through its 3 Se, B shares edges with 2 Na, and corners with 6 Na. That count leaves out Cs.", "The formation energy is relative to bcc Cs, bcc Na, α-rhombohedral B and trigonal Se.", "No moments survive from a start with parallel spins.", "The band gap is indirect, from the zone-boundary point k = (0, 0, 0.5) to Γ. The least direct gap lies at the zone-boundary point k = (0, 0, 0.5). Here k is in the reciprocal axes of the conventional cell."], "on_the_method": {"known_error": "On compounds with a large volume per atom in our tests, it missed measured formation enthalpies by 0.06 eV per atom and volumes by 1.7% on average. Its competing phases and elements may have used any of our builds. Put on one zero, their energies agreed within 0.13 meV per atom in nine of ten, but about one magnetic run in fifty ended in another state."}}, "run_times": {"relaxation_and_ground_state": ["The learned potential PET-MAD, first guess at the structure, which DFT may not use (14 atoms): 13 s on 4 vCPUs (Intel Xeon).", "r²SCAN+rVV10 single point, 2 runs (14 atoms): 21 s (36 k-points, spin-polarised) and 36 s (96 k-points) on 4 vCPUs (Intel Xeon).", "r²SCAN+rVV10 relaxation (14 atoms, 36 k-points, 7 steps): 9 s on 16 vCPUs (AMD EPYC).", "r²SCAN+rVV10 single point with band energies (14 atoms, 36 k-points, bands at 35 k-points): 8 s on 16 vCPUs (AMD EPYC).", "r²SCAN+rVV10 single point with band energies (14 atoms, 36 k-points, bands at 8 k-points): 19 s on 4 vCPUs (Intel Xeon).", "Together these used 10 vCPU-minutes."]}}